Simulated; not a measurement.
{"formula": "Ca3Au4Zn2Sn2", "space_group": "P-3m1", "property": "orbital make-up of the electronic states", "method": {"name": "r²SCAN, with Löwdin's projections of the states", "program": "our DFT code", "known_error": "In our tests on 61 crystals, our DFT code and VASP agreed within 0.05 eV on a centre and 1 point on a share nine times in ten, but another choice of orbitals often changes a share by 10 to 60% of itself, and typically moves a centre by 0.1 eV, or by 0.3 for an early metal's d and 0.7 for a metal's p."}, "notes": ["Our DFT code projects the states on free atoms' orbitals, made orthogonal by Löwdin's method, and our own script averages over energy, so counts and shares are approximate.", "A shell's centre is the mean energy of the middle 80% of its filled states, over all its element's atoms, and its marks are the means around their 10% and 90% points. Its count includes its share of the bonds, so a formally empty shell has one too.", "In our tests against measurement (in arXiv:1505.05245 and arXiv:2007.11150), r²SCAN put the d states of Zn and Cd 1.6 to 3.2 eV too high.", "Energies are from the Fermi level, and states are counted down to −12 eV, or −17 for Zn 3d, Sn 5s and Sn 5p. A shell may have gaps between its marks, so its centre is a mean and needn't be a level. Weight in a distant band can pull a mark far out, and the centre too.", "Densities of states are of both spins, and are converged to about 5%, except beside narrow peaks and in dips. Those at the Fermi level are averaged over about 0.1 eV, so beside a steep edge they take in its tail.", "The empty d shell of Ca is projected on for the shares, and not for the counts.", "The d shell of Ca is wide enough to take in part of the neighbours' states, so its weight at the Fermi level can be too high.", "These states are calculated without spin–orbit coupling, which would split Au 5d and Sn 5p."], "caution": "Some of these results are doubtful; see the notes after them.", "values": {"filled_shells": {"Au 5d": {"electrons_per_atom": 9.8, "centre_eV": -4.93, "lower_mark_eV": -5.9, "upper_mark_eV": -4.1}, "Zn 3d": {"electrons_per_atom": 10.0, "centre_eV": -7.45, "lower_mark_eV": -7.6, "upper_mark_eV": -7.1}, "Sn 5s": {"electrons_per_atom": 1.7, "centre_eV": -7.3, "lower_mark_eV": -9.7, "upper_mark_eV": -2.2}, "Sn 5p": {"electrons_per_atom": 3.0, "centre_eV": -2.98, "lower_mark_eV": -6.4, "upper_mark_eV": -0.4}}, "states_at_the_fermi_level_per_eV_per_atom": 0.48, "mean_states_per_eV_per_atom_in_ranges_from_the_fermi_level": {"−1.5 to 0 eV": 0.38, "−0.3 to 0 eV": 0.42, "0 to 0.3 eV": 0.56, "0 to 1.5 eV": 0.44}, "shares_at_the_fermi_level_percent": {"Ca 3d": 29, "Sn 5p": 25, "Au 5d": 4, "Sn 5s": 1, "the rest": 40}, "states_at_the_fermi_level_per_eV_per_atom_of_its_element": {"Ca 3d": 0.5, "Au 5d": 0.057, "Zn 3d": 0.004, "Sn 5s": 0.037, "Sn 5p": 0.67}}, "structure": {"cell": {"a": 4.599, "c": 13.956}, "sites": [["Ca", "1a", 0, 0, 0], ["Ca", "2c", 0, 0, 0.2626], ["Au", "2d", "1/3", "2/3", 0.1281], ["Au", "2d", "1/3", "2/3", 0.6211], ["Zn", "2d", "1/3", "2/3", 0.8631], ["Sn", "2d", "1/3", "2/3", 0.4168]], "relaxed_in": "r²SCAN", "starting_structure": "a calculated one from the Alexandria database"}, "ground_state": {"method": "r²SCAN", "program": "our DFT code", "energy_above_hull_meV_per_atom": 125, "magnetic_order": "none"}, "notes_on_the_results": {"notes": ["Within 1.5 eV of the Fermi level the density of states, per eV and atom and averaged over about 0.1 eV, is highest (0.63) at +0.35 eV. It stays above half of that from −1.43 to +0.68 eV. Within 1.5 eV of the Fermi level it is lowest (0.27) at the lower end of that range.", "The rest of the states lies in shells that aren't named, such as most elements' outer s, or in no orbital, as between the atoms. At the Fermi level it is so large that the named shells are a poor description. Most metals' empty p shells aren't projected on, so their neighbours' counts and shares take in part of that weight."]}, "run_times": {"this_property": ["Our DFT code, r²SCAN single point with density of states, 2 runs (11 atoms, 243 k-points, 1,445-point k-mesh for the density of states): 37 to 47 s each on 16 vCPUs (Intel Xeon).", "Of these, the runs added for the analysis of the shells (methods run: r²SCAN) used 13 vCPU-minutes.", "Of these, the runs added for the analysis of the Fermi level (methods run: r²SCAN) used 9.9 vCPU-minutes.", "A calculation may also rest on runs that weren't added for it."]}}